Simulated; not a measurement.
{"formula": "Sc4Ru2RhSn", "space_group": "R-3m", "property": "relaxed structure and formation energy", "method": {"name": "r²SCAN", "program": "dft", "known_error": "On alloys and other crystals with few anions or none in our tests, it missed measured formation enthalpies by 0.05 eV per atom and volumes by 1.5% on average. Its competing phases and elements may have used any of our builds. Put on one zero, their energies agreed within 0.13 meV per atom in nine of ten, but about one magnetic run in fifty ended in another state."}, "notes": ["A learned potential took the relaxation's first steps, and DFT finished it. No distortion of lower symmetry was looked for, except any that an order of spins or orbitals brings, so the crystal may be unstable against one.", "The values with spin–orbit coupling rest on a further run, with no atom moved. All the others leave it out.", "The hull is built from a list of measured and predicted phases of these elements, in the same method. Most of those were relaxed by a learned potential and then loosely by DFT, which in a few left the potential's cell as it was.", "In our tests the cohesive energies of 22 transition metals missed by 0.4 eV per atom on average, and a compound carries its elements' errors in proportion.", "The states at the Fermi level are averaged over about 0.1 eV.", "A label such as Sc1 counts that element's sites, in the structure's order.", "The formation energy is relative to hcp Sc (ferromagnetic in r²SCAN, unlike the real metal; the moments lower that metal by about 40 meV per Sc atom), hcp Ru, fcc Rh and grey Sn.", "Our list of phases has no other structure of this formula, so none was compared.", "r²SCAN puts grey tin, the reference for Sn, about 0.1 eV per atom too far below white tin, the metal (against the real difference in Mehl et al., arXiv:2010.07168). So a metal's formation energy can be about 0.1 eV too high for each Sn atom, as our fit to measured intermetallics also finds, with a wide scatter. That changes its energy above the hull only where elemental Sn is a competing phase."], "structure": {"cell": {"a": 4.627, "c": 22.884}, "sites": [["Sc", "6c", 0, 0, 0.1175], ["Sc", "6c", 0, 0, 0.3701], ["Ru", "6c", 0, 0, 0.2492], ["Rh", "3a", 0, 0, 0], ["Sn", "3b", 0, 0, 0.5]], "relaxed_in": "r²SCAN", "before_relaxation": {"source": "a calculated one from the Alexandria database", "space_group": "R-3m", "cell": {"a": 4.648, "c": 22.998}, "sites": [["Sc", "6c", 0, 0, 0.1176], ["Sc", "6c", 0, 0, 0.3702], ["Ru", "6c", 0, 0, 0.2491], ["Rh", "3a", 0, 0, 0], ["Sn", "3b", 0, 0, 0.5]]}}, "values": {"formation_energy_eV_per_atom": -0.728, "energy_above_hull_meV_per_atom": 40, "cohesive_energy_eV_per_atom": 5.4, "band_gap_eV": 0.0, "states_at_fermi_level_per_eV_per_atom": 0.31, "unenhanced_sommerfeld_coefficient_mJ_per_K2_per_mol_of_atoms": 0.72, "density_g_per_cm3": 7.09, "volume_Å3_per_atom": 17.68, "magnetic_order": "none", "formation_energy_with_spin_orbit_eV_per_atom": -0.727, "band_gap_with_spin_orbit_eV": 0.0, "states_at_fermi_level_with_spin_orbit_per_eV_per_atom": 0.31, "dimensions_of_bonding": 3, "is_polar": false, "nearest_neighbours_Å": {"Sc–Rh": 2.69, "Sc–Ru": 2.77, "Sc–Sn": 2.9}, "neighbours": {"Sc1": "1 Rh at 2.69 Å, 4 Ru (3 at 2.78 and 1 at 3.01 Å), 3 Sn at 2.90 Å and 6 Sc (3 at 3.25 and 3 at 3.49 Å)", "Sc2": "4 Ru (1 at 2.77 and 3 at 2.88 Å), 3 Rh at 2.80 Å, 1 Sn at 2.97 Å and 6 Sc (3 at 3.16 and 3 at 3.25 Å)", "Ru": "8 Sc at 2.77 to 3.01 Å and 3 Sn at 3.27 Å", "Rh": "8 Sc (2 at 2.69 and 6 at 2.80 Å) [cube]", "Sn": "8 Sc (6 at 2.90 and 2 at 2.97 Å) and 6 Ru at 3.27 Å"}, "shortest_distances_of_other_pairs_Å": {"Ru–Rh": 3.29}, "lowest_mixture_of_other_formulas": [{"formula": "Sc3RuRh2", "space_group": "P-3m1", "share_of_atoms": 0.375, "formation_energy_eV_per_atom": -0.939, "structure_is_by_analogy": true}, {"formula": "Sc6Ru5Sn", "space_group": "Immm", "share_of_atoms": 0.359, "formation_energy_eV_per_atom": -0.632, "structure_is_from": "Alexandria"}, {"formula": "Sc5Sn3", "space_group": "P6_3/mcm", "share_of_atoms": 0.152, "formation_energy_eV_per_atom": -0.753, "structure_is_from": "the Materials Project"}, {"formula": "ScRuSn", "space_group": "I4/mmm", "share_of_atoms": 0.114, "formation_energy_eV_per_atom": -0.657, "structure_is_from": "OQMD"}], "energy_above_that_mixture_meV_per_atom": 40}, "notes_on_the_results": {"notes": ["No lower state came from starting with parallel or opposed spins."]}, "run_times": {"relaxation_and_ground_state": ["The learned potential PET-MAD, first guess at the structure, which DFT may not use (8 atoms): 10 s on 4 vCPUs (Intel Xeon).", "r²SCAN single point, 9 runs: from 8 s (8 atoms, 256 k-points, light settings) to 33 s (16 atoms, 128 k-points, spin-polarised, light settings) on 4 vCPUs (AMD EPYC), summing to 2.6 min.", "r²SCAN single point, 2 runs (16 atoms, 128 k-points, spin-polarised, light settings): 15 to 18 s each on 16 vCPUs (AMD EPYC).", "r²SCAN relaxation (8 atoms, 256 k-points, 5 steps): 14 s on 4 vCPUs (AMD EPYC).", "r²SCAN single point with band energies (8 atoms, 392 k-points, bands at 154 k-points): 7 s on 16 vCPUs (AMD EPYC).", "r²SCAN single point with density of states (8 atoms, 196 k-points, 1,568-point k-mesh for the density of states): 15 s on 4 vCPUs (AMD EPYC).", "r²SCAN+SOC single point with density of states (8 atoms, 196 k-points, 1,568-point k-mesh for the density of states): 21 s on 16 vCPUs (AMD EPYC).", "Together these used 29 vCPU-minutes."]}}